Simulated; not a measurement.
{"material": "amorphous Si₂₂Se₇₈", "family": "infrared chalcogenide glasses", "design": {"base": "Se", "second": "Si", "second_percent": 22, "third": null, "third_percent": 0, "fourth": null, "fourth_percent": 0}, "nominal_atomic_percent": {"Se": 78.0, "Si": 22.0}, "method": "A learned potential (a NEP) cooled 6 melts of about 100 atoms (starting temperature 1200 K) at 0.7 K/ps, under 0.3 GPa, and another, PET-MAD, annealed them. r²SCAN+rVV10 then relaxed each glass's atoms and volume at 0 K. The melts were cooled under a load, which was chosen to bring six trial glasses near their measured densities. So fast a quench leaves more disorder than a real glass has, and the composition may really crystallise or unmix. VASP then calculated the cells in r²SCAN+rVV10 at one k-point, without spin. A cell counts as relaxed if no force is over 0.15 eV/Å. A learned potential proposes how the ions follow a strain or a field, and directions in which it slides are pinned. That can leave one cell's modulus a fifth too high. The moduli are Voigt's averages, an upper bound. Neighbours are counted within 0.4 Å of the sum of their covalent radii but not across four-membered rings, and their means are over the atoms. The mean bond length averages each kind of bond's median. The formation energy is from the elements' crystals and molecules, whose runs had their own cutoff and k-meshes, with no correction. The electrons' responses are plain r²SCAN's. The spectrum is of independent electrons on a finer mesh, with the empty bands raised by HSE06's shift. Tauc's line is fitted where α is 100,000 to 400,000 per cm. The index is at 1550 nm, from that spectrum alone. The index leaves out the defects' absorption, below the Tauc gap or under 0.25 eV in r²SCAN. A nearly gapless cell's index can be a fifth from the others'.", "check_against_measurements": {"summary": "Against measurements on chalcogenide films and glasses, this method's mean error, and its root-mean-square error in a change, were: density 3% low and 4% (32 cases, and 1 with no value); Young's modulus 14% low and 20% (32 cases); index 7% high and 11% (18 cases); dielectric constant κ 4% high and 24% (8 cases, and 2 with no value); Tauc gap 22% low and 29% (27 cases). Over amorphous materials of all sorts, they were 1% high and 2% for 50 bond lengths, and 1% high and 13% for 53 coordination numbers. Between like materials the Tauc gap did no better than predicting no change. There were too few cases to judge dielectric constant κ. No formation energy or thermal conductivity was compared.", "properties": {"density": {"bar": "met", "least_change_taken_as_resolved": "10%"}, "Young's modulus": {"bar": "missed, with an error in a change of 20%, against a bar of 13% and 44% for predicting no change", "least_change_taken_as_resolved": "22%"}, "refractive index": {"bar": "missed, with an error in a change of 11%, against a bar of 3.5% and 22% for predicting no change", "least_change_taken_as_resolved": "13%"}, "mean bond length": {"bar": "missed, with an error in a change of 2.7% among films, against a bar of 2% and 22% for predicting no change", "least_change_taken_as_resolved": "4%"}, "mean coordination number": {"bar": "missed, with an error in a change of 13% (15% among films), against a bar of 10% and 69% for predicting no change", "least_change_taken_as_resolved": "17%"}}, "failed": {"Tauc gap, between like materials": "an error in a change of 29%, against a bar of 9% and 24% for predicting no change"}}, "remarks": ["Tauc's line is fitted to the cells' mean r²SCAN spectrum of independent electrons, raised by that much, where α is 100,000 to 400,000 cm⁻¹."], "density_g_per_cm3": {"mean": 3.589, "standard_error": 0.029, "cells": 6}, "youngs_modulus_gpa": {"mean": 11.236, "standard_error": 0.652, "cells": 6}, "refractive_index": {"mean": 2.217, "standard_error": 0.012, "cells": 4}, "static_dielectric_constant": {"mean": 6.068, "standard_error": 0.087, "cells": 4}, "mean_coordination": {"mean": 2.44, "standard_error": 0.0, "cells": 6}, "mean_bond_length_angstrom": {"mean": 2.309, "standard_error": 0.0, "cells": 6}, "formation_energy_ev_per_atom": {"mean": -0.252, "standard_error": 0.001, "cells": 6}, "reuss_lower_bound_on_youngs_modulus_gpa": 8.886, "neighbours": {"Se": {"Se": {"number": 0.872, "median_distance_angstrom": 2.362}, "Si": {"number": 1.128, "median_distance_angstrom": 2.288}}, "Si": {"Se": {"number": 4.0, "median_distance_angstrom": 2.288}}}, "spectrum": {"note": "Near and below the gap it includes the defect states that so fast a quench leaves.", "photon_energy_ev": [0.9, 1.4, 1.9, 2.4, 2.9, 3.4, 3.9, 4.4, 4.9], "epsilon_2": [0.0, 0.0, 0.0, 0.346, 1.592, 2.903, 3.85, 4.48, 4.648]}, "notes_on_the_results": {"remarks": ["HSE06's highest filled and lowest empty levels at Γ, which may be a defect's, lie 2.36, 2.17, 2.37, 2.15 eV apart in the cells. It puts the six levels on each side of the gap 0.69 eV further apart, on average, than r²SCAN does.", "The cells' own indices are 2.185, 2.218, 2.245, 2.218, and those cells' mean density is 3.596 g/cm³."]}, "run_times": ["melt and quench on a learned NEP in LAMMPS, and an anneal on PET-MAD-S 1.6, 6 runs (100 atoms): 1,118 to 1,559 s each on 4 vCPUs (AMD EPYC).", "r²SCAN+rVV10 relaxation in VASP, 6 runs (100 atoms): 556 to 1,895 s each on 16 vCPUs (AMD EPYC).", "r²SCAN response to a field in VASP, 4 runs (100 atoms): 991 to 2,544 s each on 16 vCPUs (AMD EPYC, Intel Xeon).", "r²SCAN+rVV10 force constants in VASP, 4 runs (100 atoms): 548 to 1,164 s each on 16 vCPUs (AMD EPYC, Intel Xeon).", "r²SCAN+rVV10 elastic constants in VASP, 6 runs (100 atoms): 873 to 1,424 s each on 16 vCPUs (AMD EPYC).", "HSE06 levels in VASP, 4 runs (100 atoms): 132 to 187 s each on 16 vCPUs (AMD EPYC, Intel Xeon).", "r²SCAN optical spectrum in VASP, 4 runs (100 atoms): 387 to 1,063 s each on 16 vCPUs (AMD EPYC, Intel Xeon)."]}